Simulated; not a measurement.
{"formula": "TaCoB", "space_group": "Pmmn", "property": "orbital make-up of the electronic states", "method": {"name": "r²SCAN, with Löwdin's projections of the states", "program": "our DFT code", "known_error": "In our tests on 61 crystals, our DFT code and VASP agreed within 0.05 eV on a centre and 1 point on a share nine times in ten, but another choice of orbitals often changes a share by 10 to 60% of itself, and typically moves a centre by 0.1 eV, or by 0.3 for an early metal's d and 0.7 for a metal's p."}, "notes": ["Our DFT code projects the states on free atoms' orbitals, made orthogonal by Löwdin's method, and our own script averages over energy, so counts and shares are approximate.", "A shell's centre is the mean energy of the middle 80% of its filled states, over all its element's atoms, and its marks are the means around their 10% and 90% points. Its count includes its share of the bonds, so a formally empty shell has one too.", "Energies are from the Fermi level, and states are counted down to −12 eV, or −17 for Ta 5d and B 2p. A shell may have gaps between its marks, so its centre is a mean and needn't be a level. Weight in a distant band can pull a mark far out, and the centre too.", "Densities of states are of both spins, and are converged to about 5%, except beside narrow peaks and in dips. Those at the Fermi level are averaged over about 0.1 eV, so beside a steep edge they take in its tail.", "The rest of the states lies in shells that aren't named, such as most elements' outer s, or in no orbital, as between the atoms. Most metals' empty p shells aren't projected on, so their neighbours' counts and shares take in part of that weight.", "These states are calculated without spin–orbit coupling, which would split Ta 5d.", "The remaining notes are on the crystal's structure and ground state.", "A real form can lie above another if it is made at high pressure or temperature. DFT can also misrank two forms, as r²SCAN puts rutile above anatase, and hcp Co above bcc.", "r²SCAN puts the magnetic metals Cr, Fe and Co too low in energy beside many of their compounds, so one that has been made can seem unstable, most of all where that element is among its competing phases.", "r²SCAN can give a metal moments that are too large, or that the real one lacks, and can choose the wrong order."], "values": {"filled_shells": {"Ta 5d": {"electrons_per_atom": 3.9, "centre_eV": -3.41, "lower_mark_eV": -7.4, "upper_mark_eV": -0.9}, "Co 3d": {"electrons_per_atom": 7.8, "centre_eV": -2.57, "lower_mark_eV": -4.8, "upper_mark_eV": -0.8}, "B 2p": {"electrons_per_atom": 2.8, "centre_eV": -3.98, "lower_mark_eV": -6.5, "upper_mark_eV": -1.5}}, "states_at_the_fermi_level_per_eV_per_atom": 0.28, "mean_states_per_eV_per_atom_in_ranges_from_the_fermi_level": {"−1.5 to 0 eV": 0.65, "−0.3 to 0 eV": 0.31, "0 to 0.3 eV": 0.38, "0 to 1.5 eV": 0.51}, "shares_at_the_fermi_level_percent": {"Co 3d": 50, "Ta 5d": 33, "B 2p": 12, "the rest": 4}, "states_at_the_fermi_level_per_eV_per_atom_of_its_element": {"Ta 5d": 0.28, "Co 3d": 0.43, "B 2p": 0.11}}, "structure": {"origin_choice": 2, "cell": {"a": 3.216, "b": 17.082, "c": 5.922}, "sites": [["Ta", "2a", 0.25, 0.25, 0.1446], ["Ta", "4e", 0.25, 0.0708, 0.032], ["Ta", "4e", 0.25, 0.1259, 0.5272], ["Co", "2b", 0.25, 0.75, 0.5107], ["Co", "4e", 0.25, 0.524, 0.6448], ["Co", "4e", 0.25, 0.6771, 0.1441], ["B", "2a", 0.25, 0.25, 0.7329], ["B", "4e", 0.25, 0.5481, 0.2647], ["B", "4e", 0.25, 0.6485, 0.7654]], "relaxed_in": "r²SCAN", "starting_structure": "a calculated one from the Materials Project"}, "ground_state": {"method": "r²SCAN", "program": "our DFT code", "energy_above_hull_meV_per_atom": 9, "magnetic_order": "antiferromagnetic"}, "notes_on_the_results": {"notes": ["Within 1.5 eV of the Fermi level the density of states, per eV and atom and averaged over about 0.1 eV, is highest (0.89) at the lower end of that range. Within 1.5 eV of the Fermi level it is lowest (0.26) at −0.10 eV.", "The remaining notes are on the crystal's structure and ground state.", "The crystal lies 9 meV per atom above another structure of this formula, one built by analogy with a form of TaFeB, in space group P-62m."]}, "run_times": {"this_property": ["Our DFT code, r²SCAN single point with density of states (60 atoms, 108 k-points, 440-point k-mesh for the density of states, spin-polarised): 17 min on 16 vCPUs (AMD EPYC)."]}}